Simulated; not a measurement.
{"formula": "BiSCl", "space_group": "Pnma", "property": "relaxed structure and ground state", "method": {"name": "vdW-DF3-opt2", "program": "VASP 6.6.1", "in_general": "The crystal is relaxed with density functional theory in VASP, a plane-wave PAW code, using vdW-DF3-opt2, a nonlocal van der Waals functional, with spin. DFT starts from a learned potential's guess (PET-MAD or PET-OMat) where that lies near the starting structure, and from the starting structure too where the guess goes far. A few collinear magnetic orders are tried wherever a moment survives, and the relaxation keeps the starting symmetry unless such an order lowers it. All this is at 0 K, for perfectly ordered crystals, without zero-point energy, spin–orbit coupling or a Hubbard U. VASP gives the energies, forces and stresses, and our own optimiser moves the atoms and the cell, with the stress corrected for the finite cutoff.", "caveats": ["Spin–orbit coupling, which is left out, may narrow this gap. In our tests on 266 insulators with bismuth, pooled over methods from PBE and r²SCAN to hybrids and G₀W₀, it took 0.45 eV off the gap in the median, and up to 1.7."]}, "values": {"volume_Å3_per_atom": 25.53, "density_g_per_cm3": 6.0, "formation_energy_eV_per_atom": -0.782, "band_gap_eV": 1.74, "least_direct_gap_eV": 1.84, "magnetic_order": "none"}, "structure": {"cell": {"a": 7.78, "b": 3.995, "c": 9.856}, "sites": [["Bi", "4c", 0.144, 0.25, 0.1342], ["S", "4c", 0.3209, 0.25, 0.4486], ["Cl", "4c", 0.0169, 0.25, 0.6886]], "relaxed_in": "vdW-DF3-opt2", "starting_structure": "a measured one from the Crystallography Open Database", "before_relaxation": {"space_group": "Pnma", "cell": {"a": 7.751, "b": 3.995, "c": 9.992}, "sites": [["Bi", "4c", 0.1397, 0.25, 0.1323], ["S", "4c", 0.3214, 0.25, 0.4514], ["Cl", "4c", 0.0194, 0.25, 0.6927]]}}, "measured": ["Measured at an unlisted temperature: a = 7.751 Å, b = 3.995 Å and c = 9.992 Å (Voutsas and Rentzeperis, Zeitschrift für Kristallographie 152, 109, 1980; COD 8103601). The relaxed volume is 1.0% smaller. In the measured cell, the relaxed fractional coordinates put every atom within 0.05 Å of its measured place."], "notes_on_the_results": {"notes": ["Relaxed BiSCl: space group Pnma, 12 atoms in the primitive cell, 25.53 Å³ per atom, 6.00 g/cm³", "Neighbours: Bi has 4 S (1 at 2.64, 2 at 2.72 and 1 at 3.39 Å) and 4 Cl (2 at 2.93 and 2 at 3.35 Å). S has 4 Bi (1 at 2.64, 2 at 2.72 and 1 at 3.39 Å). Cl has 4 Bi (2 at 2.93 and 2 at 3.35 Å, the nearest two 86° apart). The shortest Bi–Bi distance is 3.99 Å.", "The strongest bonds, judged by their lengths, form chains, and the shortest contact between those is S–Cl at 3.34 Å.", "Formation energy: −0.782 eV per atom, from rhombohedral Bi (space group R-3m), orthorhombic S₈ (space group Fddd) and Cl₂ molecules.", "Magnetism: no moments survive from a start with parallel spins.", "Band gap (vdW-DF3-opt2): 1.74 eV, indirect, from a point near k = (0, 0.17, 0) to Γ. At their nearest, the two edges' k-points lie 0.26 Å⁻¹ apart. The least direct gap is 1.84 eV, at Γ. Spin–orbit coupling, which is left out, may narrow this gap. In our tests on 266 insulators with bismuth, pooled over methods from PBE and r²SCAN to hybrids and G₀W₀, it took 0.45 eV off the gap in the median, and up to 1.7. Here k is in the reciprocal axes of the conventional cell."]}, "run_times": {"this_calculation": ["VASP, vdW-DF3-opt2 single point (12 atoms, 16 k-points, spin-polarised, light settings): 56 s on 16 vCPUs (AMD EPYC).", "The learned potential PET-OMat, finite-difference Hessian to precondition DFT's relaxation, 2 runs (12 atoms): 11 to 12 s each on 4 vCPUs (AMD EPYC).", "VASP, vdW-DF3-opt2 relaxation, 2 runs (12 atoms): 4.5 min (72 k-points, 3 steps) and 5.9 min (16 k-points, 8 steps) on 16 vCPUs (AMD EPYC).", "VASP, vdW-DF3-opt2 single point with band energies (12 atoms, 36 k-points, bands at 109 k-points): 3.0 min on 16 vCPUs (AMD EPYC).", "Together these used 3.9 vCPU-hours."]}}